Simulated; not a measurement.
{"formula": "Mg2SiSe4", "space_group": "Pnma", "property": "point defect", "of": {"defect": "Si on Se's site", "site": ["Se", "8d", 0.1673, 0.5212, 0.2491]}, "method": {"name": "DD-RSH-CAM supercell at one k-point, with the atoms held where r²SCAN left them after a search in PBEsol, and corrected for its size", "program": "VASP 6.6.1, with our DFT code for the band gap and the permittivities, and pydefect 0.10.1 for the correction", "known_error": "This sort of defect wasn't checked systematically, but donors' levels deeper than 0.1 eV were 0.4 eV from measured ones on average, and anion vacancies' 0.2 eV."}, "notes": ["The remaining notes are on the crystal's structure and ground state.", "The gap in r²SCAN is typically 20 to 30% too narrow, by our tests."], "caution": "Some of these results are doubtful; see the notes after them.", "structure": {"cell": {"a": 13.405, "b": 7.831, "c": 6.254}, "sites": [["Mg", "4a", 0, 0, 0], ["Mg", "4c", 0.2318, 0.25, 0.4939], ["Si", "4c", 0.4111, 0.25, 0.9045], ["Se", "4c", 0.0677, 0.25, 0.7431], ["Se", "4c", 0.4076, 0.25, 0.2646], ["Se", "8d", 0.1673, 0.5212, 0.2491]], "relaxed_in": "r²SCAN", "starting_structure": "a calculated one from the Materials Project"}, "values": {"host_band_gap_eV": 3.57, "stable_charges": [4, 2, 1, 0, -1, -2], "further_charges_may_be_stable": true, "transition_levels": [{"charges": "+4/+2", "above_valence_band_eV": 0.49, "below_conduction_band_eV": 3.08}, {"charges": "+2/+1", "above_valence_band_eV": 1.55, "below_conduction_band_eV": 2.01}, {"charges": "+1/0", "above_valence_band_eV": 1.74, "below_conduction_band_eV": 1.83}, {"charges": "0/-1", "above_valence_band_eV": 2.39, "below_conduction_band_eV": 1.18}, {"charges": "-1/-2", "above_valence_band_eV": 2.91, "below_conduction_band_eV": 0.65}]}, "ground_state": {"method": "r²SCAN", "program": "our DFT code", "energy_above_hull_meV_per_atom": 0, "magnetic_order": "none"}, "notes_on_the_results": {"notes": ["Charges from +4 to −2 were calculated, in a supercell of 56 atoms whose images lie 10.0 Å apart. There, at one mean-value k-point, away from Γ, VASP relaxed 27 defect structures with PBEsol, and then, with r²SCAN, the best at each charge that the defect held. A relaxation stops, often at its first step in the second functional, once it is predicted to gain under 4 meV more in the first or 8 meV in the second, and that gain is counted. One that runs out of steps may have up to 50 meV left. The size correction (after Kumagai and Oba) uses a static permittivity of 9.4 to 10.7 by axis. Of three sites it is on the one that is lowest at a charge of −2, by 0.21 and 0.23 eV in PBEsol. Its other charges were started only there, and on another site its levels may differ.", "VASP then ran DD-RSH-CAM on seven of the defect's structures and on the perfect cell, with the atoms held. Those are the states that were stable in r²SCAN or might become so, and the hybrid hasn't tested any other charge. The valence-band top is the perfect cell's highest level, moved by r²SCAN's step from its k-point to the true top, and the gap of 3.6 eV is DD-RSH-CAM's by our DFT code. DD-RSH-CAM's share of exact exchange falls from 100% at short range to 18% at long range, which is the inverse of the crystal's electronic permittivity, and is half way between at 0.4 Å.", "As the Fermi level rises through the gap, the defect's charge goes from +4 to +2, then +1, then 0, then −1, then −2. (+4/+2) lies 0.49 eV above the valence-band top and 3.08 eV below the conduction-band bottom. It takes more than one electron at once (negative U), and there the charge +3 lies 0.42 eV higher. (+2/+1) lies 1.55 eV above the valence-band top and 2.01 eV below the conduction-band bottom. (+1/0) lies 1.74 eV above the valence-band top and 1.83 eV below the conduction-band bottom. (0/−1) lies 2.39 eV above the valence-band top and 1.18 eV below the conduction-band bottom. (−1/−2) lies 2.91 eV above the valence-band top and 0.65 eV below the conduction-band bottom.", "Counting from the valence-band top, the study from r²SCAN's energies, in HSE06's gap of 3.1 eV, has (+4/+2) at 0.16 eV; (+2/+1) at 1.11 eV; (+1/0) at 1.43 eV; (0/−1) at 1.89 eV; (−1/−2) at 2.59 eV. That puts (+4/+2) 2.90 eV, (+2/+1) 1.96 eV, (+1/0) 1.64 eV, (0/−1) 1.18 eV and (−1/−2) 0.48 eV below HSE06's conduction-band bottom.", "At a charge of −2, it has 1 Si at 2.22 Å and 3 Mg at 2.59 to 2.63 Å, where Se had 1 Si at 2.29 Å and 3 Mg at 2.75 Å. At a charge of −1, with one unpaired electron and 56% of the atoms' spin on one Si, it has 1 Si at 2.29 Å and 3 Mg at 2.64 to 2.80 Å, where Se had 1 Si at 2.29 Å and 3 Mg at 2.75 Å. At a charge of 0, it has 1 Si at 2.33 Å, 1 Se at 2.49 Å and 2 Mg at 2.62 to 2.65 Å, where Se had 1 Si at 2.29 Å and 3 Mg at 2.75 Å (of which 1 Mg is now 3.67 Å away), and lies 0.9 Å off the site, and one Se atom has moved 0.8 Å towards the defect's site. At a charge of +1, with one unpaired electron and 55% of the atoms' spin on one Si, it has 1 Si at 2.38 Å, 1 Se at 2.46 Å and 2 Mg at 2.65 to 2.91 Å, where Se had 1 Si at 2.29 Å and 3 Mg at 2.75 Å (of which 1 Mg is now 3.93 Å away), and lies 1.0 Å off the site. At a charge of +2, it has 1 Si at 2.44 Å, 2 Se at 2.46 Å and 1 Mg at 2.62 Å, where Se had 1 Si at 2.29 Å and 3 Mg at 2.75 Å (of which 2 Mg are now 3.46 to 4.42 Å away), and lies 1.5 Å off the site.", "No charge more positive than +4 was calculated, though it may reach one, so a level may be missing. Only the nearest neighbours are listed, so longer bonds may be left out.", "The charge +1 is stable by only 0.09 eV, which is within this method's error, so it may not be stable at all."]}, "run_times": {"this_property": ["Our DFT code, r²SCAN DFPT permittivity and Born charges with their ground state (28 atoms, 24 k-points, further k-points of its own for the field's response): 80 s on 16 vCPUs (AMD EPYC).", "Our DFT code, RPA@r²SCAN dielectric matrix at one q-point with its ground state (28 atoms, 2 k-points, 2,739 empty bands, 100 eV screening cutoff): 2.8 min on 16 vCPUs (AMD EPYC).", "Our DFT code, DD-RSH-CAM single point (28 atoms, 18 k-points): 2.8 min on 32 vCPUs (AMD EPYC).", "Our DFT code, r²SCAN single point (28 atoms, 18 k-points): 23 s on 4 vCPUs (AMD EPYC).", "Our DFT code, HSE06 single point (28 atoms, 18 k-points): 1.9 min on 32 vCPUs (AMD EPYC).", "Our DFT code, r²SCAN single point with band energies (28 atoms, 32 k-points, bands at 4 k-points): 14 s on 16 vCPUs (AMD EPYC).", "Our DFT code, r²SCAN DFPT Γ-point phonons, permittivity and Born charges with their ground state (28 atoms, 24 k-points, further k-points of its own for the field's response): 3.7 min on 16 vCPUs (AMD EPYC).", "pydefect, finite-size charge corrections, 34 runs: 2 to 3 s each on 4 vCPUs, summing to 79 s.", "Its runs, timed or not, include those on the perfect crystal, and the semilocal search for the defect's structures."]}}